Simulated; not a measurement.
{"formula": "CuU3O10", "space_group": "P-1", "property": "infrared spectrum", "method": {"name": "r²SCAN, from the harmonic vibrations at Γ and the Born charges, with those charges from Berry phases, and with the electronic permittivity in HSE06", "program": "dft", "known_error": "In our tests of r²SCAN on 200 measured infrared and Raman lines of 41 crystals, half of the frequencies were within 1.6% and nine in ten within 7%, soft ones worst, but no intensity was compared with a measurement; none of those tests was on a magnet."}, "notes": ["In our tests HSE06's electronic permittivity was 5% below the measured one in MnO, and 7 to 25% below PBEsol+U's in four oxides.", "By symmetry, the optical modes are 18Ag, seen in Raman spectra alone; and 21Au, seen in infrared spectra alone.", "Only a few kinds of bond are examined in naming a mode's motion, so it may also stretch others.", "The lines are at their harmonic, transverse frequencies. Stability away from Γ wasn't calculated. Intensities are areas, averaged over directions and for a mole of the formula as it's written. A relative one has the largest as 100, and is null where symmetry forbids the line. Only the main shares of the kinetic energy are given.", "The values leave out spin–orbit coupling.", "The remaining notes are on the crystal's structure and ground state.", "With spin–orbit coupling a gap in r²SCAN is usually too narrow, so it needn't be nearer the real one than the gap without.", "r²SCAN can choose the wrong magnetic order, or give one to a crystal that really has none."], "caution": "Some of these results are doubtful; see the notes after them.", "structure": {"cell": {"a": 5.608, "b": 5.62, "c": 7.59, "alpha": 71.04, "beta": 69.92, "gamma": 70.61}, "sites": [["Cu", "1a", 0, 0, 0], ["U", "1b", 0, 0, 0.5], ["U", "2i", 0.4547, 0.5445, 0.7701], ["O", "2i", 0.0821, 0.9274, 0.7492], ["O", "2i", 0.2392, 0.3296, 0.8619], ["O", "2i", 0.2909, 0.6869, 0.4689], ["O", "2i", 0.3141, 0.2346, 0.3521], ["O", "2i", 0.3061, 0.7019, 0.0363]], "relaxed_in": "r²SCAN", "starting_structure": "a calculated one from the Materials Project"}, "values": {"infrared_active_lines": 21, "strongest_line_cm-1": 558, "its_intensity_km_per_mol": 2560, "total_intensity_km_per_mol": 15390, "highest_polar_longitudinal_frequency_cm-1": 934, "lines": [{"frequency_cm-1": 88, "symmetry": "Ag", "relative_intensity": null, "raman_active": true, "kinetic_energy": "O 95%"}, {"frequency_cm-1": 91, "symmetry": "Au", "relative_intensity": 1, "raman_active": false, "kinetic_energy": "Cu 67%, O 21%"}, {"frequency_cm-1": 96, "symmetry": "Ag", "relative_intensity": null, "raman_active": true, "kinetic_energy": "U 81%, O 19%"}, {"frequency_cm-1": 111, "symmetry": "Ag", "relative_intensity": null, "raman_active": true, "kinetic_energy": "U 80%, O 20%"}, {"frequency_cm-1": 114, "symmetry": "Au", "relative_intensity": 2, "raman_active": false, "kinetic_energy": "U 71%, Cu 18%"}, {"frequency_cm-1": 134, "symmetry": "Au", "relative_intensity": 3, "raman_active": false, "kinetic_energy": "O 57%, U 33%"}, {"frequency_cm-1": 145, "symmetry": "Au", "relative_intensity": 4, "raman_active": false, "kinetic_energy": "O 62%, U 32%"}, {"frequency_cm-1": 151, "symmetry": "Ag", "relative_intensity": null, "raman_active": true, "kinetic_energy": "O 50%, U 50%"}, {"frequency_cm-1": 154, "symmetry": "Au", "relative_intensity": 4, "raman_active": false, "kinetic_energy": "U 69%, O 28%"}, {"frequency_cm-1": 170, "symmetry": "Au", "relative_intensity": 9, "raman_active": false, "kinetic_energy": "O 58%, U 39%"}, {"frequency_cm-1": 187, "symmetry": "Ag", "relative_intensity": null, "raman_active": true, "kinetic_energy": "O 80%, U 20%"}, {"frequency_cm-1": 206, "symmetry": "Ag", "relative_intensity": null, "raman_active": true, "kinetic_energy": "O 91%"}, {"frequency_cm-1": 209, "symmetry": "Ag", "relative_intensity": null, "raman_active": true, "kinetic_energy": "O 81%, U 19%"}, {"frequency_cm-1": 209, "symmetry": "Au", "relative_intensity": 2, "raman_active": false, "kinetic_energy": "Cu 58%, O 39%"}, {"frequency_cm-1": 231, "symmetry": "Au", "relative_intensity": 11, "raman_active": false, "kinetic_energy": "O 73%, Cu 15%"}, {"frequency_cm-1": 234, "symmetry": "Au", "relative_intensity": 16, "raman_active": false, "kinetic_energy": "O 75%, U 16%"}, {"frequency_cm-1": 249, "symmetry": "Au", "relative_intensity": 5, "raman_active": false, "kinetic_energy": "O 65%, Cu 28%"}, {"frequency_cm-1": 252, "symmetry": "Ag", "relative_intensity": null, "raman_active": true, "kinetic_energy": "O 97%"}, {"frequency_cm-1": 256, "symmetry": "Ag", "relative_intensity": null, "raman_active": true, "kinetic_energy": "O 99%"}, {"frequency_cm-1": 259, "symmetry": "Au", "relative_intensity": 4, "raman_active": false, "kinetic_energy": "O 51%, Cu 33%, U 15%"}, {"frequency_cm-1": 273, "symmetry": "Au", "relative_intensity": 8, "raman_active": false, "kinetic_energy": "O 91%"}, {"frequency_cm-1": 280, "symmetry": "Ag", "relative_intensity": null, "raman_active": true, "kinetic_energy": "O 83%, U 17%"}, {"frequency_cm-1": 302, "symmetry": "Ag", "relative_intensity": null, "raman_active": true, "kinetic_energy": "O 99%"}, {"frequency_cm-1": 303, "symmetry": "Au", "relative_intensity": 18, "raman_active": false, "kinetic_energy": "O 83%"}, {"frequency_cm-1": 307, "symmetry": "Ag", "relative_intensity": null, "raman_active": true, "kinetic_energy": "O 100%"}, {"frequency_cm-1": 312, "symmetry": "Au", "relative_intensity": 9, "raman_active": false, "kinetic_energy": "O 93%"}, {"frequency_cm-1": 361, "symmetry": "Au", "relative_intensity": 63, "raman_active": false, "kinetic_energy": "O 88%"}, {"frequency_cm-1": 388, "symmetry": "Ag", "relative_intensity": null, "raman_active": true, "kinetic_energy": "O 100%"}, {"frequency_cm-1": 405, "symmetry": "Au", "relative_intensity": 56, "raman_active": false, "kinetic_energy": "O 87%"}, {"frequency_cm-1": 456, "symmetry": "Ag", "relative_intensity": null, "raman_active": true, "kinetic_energy": "O 99%"}, {"frequency_cm-1": 472, "symmetry": "Au", "relative_intensity": 57, "raman_active": false, "kinetic_energy": "O 95%"}, {"frequency_cm-1": 538, "symmetry": "Ag", "relative_intensity": null, "raman_active": true, "kinetic_energy": "O 98%", "motion": "stretches U–O"}, {"frequency_cm-1": 558, "symmetry": "Au", "relative_intensity": 100, "raman_active": false, "kinetic_energy": "O 90%", "motion": "stretches U–O"}, {"frequency_cm-1": 635, "symmetry": "Ag", "relative_intensity": null, "raman_active": true, "kinetic_energy": "O 97%", "motion": "stretches U–O"}, {"frequency_cm-1": 643, "symmetry": "Au", "relative_intensity": 78, "raman_active": false, "kinetic_energy": "O 94%", "motion": "stretches U–O"}, {"frequency_cm-1": 699, "symmetry": "Au", "relative_intensity": 91, "raman_active": false, "kinetic_energy": "O 94%", "motion": "stretches U–O"}, {"frequency_cm-1": 803, "symmetry": "Ag", "relative_intensity": null, "raman_active": true, "kinetic_energy": "O 100%", "motion": "stretches U–O"}, {"frequency_cm-1": 819, "symmetry": "Au", "relative_intensity": 59, "raman_active": false, "kinetic_energy": "O 92%", "motion": "stretches U–O"}, {"frequency_cm-1": 833, "symmetry": "Ag", "relative_intensity": null, "raman_active": true, "kinetic_energy": "O 92%", "motion": "stretches U–O"}]}, "ground_state": {"method": "r²SCAN", "program": "dft", "energy_above_hull_meV_per_atom": 0, "magnetic_order": "antiferromagnetic"}, "notes_on_the_results": {"notes": ["The second strongest line, at 699 cm⁻¹, is 91% as strong as the strongest, so a small error could make them change places.", "The Born charges, as means over directions and each element's atoms, are 2.41 for Cu, 6.40 for U and −2.16 for O. A line's dipole needn't follow from the mean Born charges, since their principal values run from 5.37 to 8.26 for U and from −5.64 to −0.58 for O.", "The remaining notes are on the crystal's structure and ground state.", "Without a U, the gap in r²SCAN of a compound with moments on an open d shell can be several times too narrow."]}, "run_times": {"this_property": ["r²SCAN finite-difference Γ-point phonons with their ground state (28 atoms, 64 k-points, spin-polarised): 2.7 h on 16 vCPUs (Intel Xeon).", "r²SCAN single point with Berry-phase polarisation, 43 runs (28 atoms, 140 k-points, spin-polarised): 3.7 to 14 min each on 16 vCPUs, summing to 6.2 h.", "HSE06 single point (28 atoms, 24 k-points, spin-polarised): 7.9 min on 16 vCPUs (AMD EPYC).", "HSE06 DFPT permittivity and Born charges with their ground state (28 atoms, 24 k-points, spin-polarised): 50 min on 32 vCPUs (Intel Xeon).", "Together these used 172 vCPU-hours."]}}